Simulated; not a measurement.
{"formula": "Tl3Bi3PaTe8", "space_group": "R-3m", "property": "altermagnetism and spin splitting", "method": {"name": "r²SCAN+rVV10", "program": "dft", "known_error": "Its classing of a given order agreed with a second analysis for all 137 antiferromagnets in our tests, so it is as sure as the calculated order and structure."}, "notes": ["These values belong to the calculated collinear order, which may well not be the real one, and another order would have others.", "The values leave out spin–orbit coupling.", "The remaining notes are on the crystal's structure and ground state.", "Few compounds of Pa have been made, so a missing competing phase is likelier than usual.", "A partly filled 5f shell has several states in r²SCAN, and a calculation can end in one that is up to 0.1 eV per atom above the lowest, with another gap and another ranking of the magnetic orders.", "The moments on protactinium are the spins alone, without the orbital moment, which opposes the spin and is usually as large or larger. The real moments on protactinium, and their order, may be quite different, or they may vanish.", "Without spin–orbit coupling, the gap in r²SCAN+rVV10 of a compound of Pb, Bi or Po can be far wider than the real one, as it is in PbTe and Bi₂Te₃.", "With spin–orbit coupling a gap in r²SCAN+rVV10 is usually too narrow, so it needn't be nearer the real one than the gap without.", "r²SCAN+rVV10 can choose the wrong magnetic order, or give one to a crystal that really has none."], "caution": "The crystal's structure or ground state is in some doubt; see the notes after the results.", "structure": {"cell": {"a": 8.96, "c": 23.699}, "sites": [["Tl", "9d", 0.5, 0, 0.5], ["Bi", "9e", 0.5, 0, 0], ["Pa", "3a", 0, 0, 0], ["Te", "6c", 0, 0, 0.2579], ["Te", "18h", 0.1657, 0.8343, 0.0749]], "relaxed_in": "r²SCAN+rVV10", "starting_structure": "a calculated one from the Alexandria database"}, "values": {"is_altermagnet": false, "largest_spin_moment_within_a_sphere_μB": 1.08}, "ground_state": {"method": "r²SCAN+rVV10", "program": "dft", "energy_above_hull_meV_per_atom": 25, "magnetic_order": "antiferromagnetic", "kind_of_order_is_decided_in_this_method": false}, "notes_on_the_results": {"notes": ["In the calculated order, spins are opposed in 2/3 of the Pa–Pa pairs at 8.96 Å and in 2/3 at 9.44 Å. The real crystal's pattern can be another.", "It isn't an altermagnet, since a translation takes one spin's atoms to the other's, which makes the two spins' bands the same at every k-point. None of the orders that were searched is one.", "The remaining notes are on the crystal's structure and ground state.", "The magnetic order is undecided, since the states that were compared may fill their orbitals differently."]}}